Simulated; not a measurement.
{"formula": "BaMn2FeSi2O9", "space_group": "C2", "property": "effective masses", "method": {"name": "r²SCAN+U without spin–orbit coupling or phonons, as the bare bands' conductivity masses, averaged over each edge's carriers at 300 K", "program": "The DFT code and BoltzTraP2 26.3.1"}, "notes": ["A carrier's mass is the harmonic mean over directions.", "The distance to the next band is the least at one k-point, among the states within 0.1 eV of the edge.", "A density-of-states mass is that of one band with both spins which would hold as many carriers.", "The moments are held in their order, which a real crystal may have lost at 300 K. Another order, even of nearly the same energy, can halve or double a heavy mass.", "Values are capped at 50 mₑ. A heavier mass is only rough, and the interpolation's noise can make it far too light.", "These masses can depend strongly on the U, and with the same U two codes differed by a quarter in one of our tests. Real carriers in such a crystal may hop as small polarons, which are left out.", "Coordinates of k are in the reciprocal axes of the conventional cell.", "The remaining notes are on the crystal's structure and ground state.", "In our tests on oxides, the gap in r²SCAN with a U missed measured ones by 0.5 eV on average, and was about as often too wide as too narrow.", "r²SCAN+U can choose the wrong magnetic order, or give one to a crystal that really has none.", "With a U, an order of the d orbitals can distort a crystal far more than it really does."], "caution": "Some of these results are doubtful; see the notes after them.", "values": {"electron_mass_mₑ": 4.5, "electron_masses_by_direction_mₑ": {"along c": 2.8, "along b": 3.2, "normal to the bc plane": "over 50"}, "electron_density_of_states_mass_mₑ": 3.2, "effective_density_of_conduction_states_at_300_K_per_cm3": 1.5e+20, "conduction_bottom_at": "zone-boundary point k = (0.5, 0.5, −0.5)", "distance_to_the_next_conduction_band_of_its_spin_eV": 0.52, "distance_to_the_conduction_bottom_of_the_other_spin_eV": 2.29, "hole_mass_mₑ": 27, "hole_masses_by_direction_mₑ": {"along c": 14, "along b": 25, "normal to the bc plane": "over 50"}, "hole_density_of_states_mass_mₑ": 8.9, "effective_density_of_valence_states_at_300_K_per_cm3": 6.6e+20, "valence_top_at": "Γ", "distance_to_the_next_valence_band_of_its_spin_eV": 0.05, "distance_to_the_valence_top_of_the_other_spin_eV": 0.88}, "structure": {"cell": {"a": 20.264, "b": 6.947, "c": 5.396, "beta": 96.05}, "sites": [["Ba", "4c", 0.2188, 0, 0.2377], ["Mn", "2a", 0, 0.251, 0], ["Mn", "2a", 0, 0.7813, 0], ["Mn", "2b", 0, 0.0321, 0.5], ["Mn", "2b", 0, 0.5109, 0.5], ["Fe", "4c", 0.1407, 0.4959, 0.2068], ["Si", "4c", 0.134, 0.7786, 0.7036], ["Si", "4c", 0.1392, 0.2313, 0.703], ["O", "4c", 0.042, 0.04, 0.203], ["O", "4c", 0.0483, 0.4794, 0.1793], ["O", "4c", 0.0533, 0.7738, 0.6735], ["O", "4c", 0.0592, 0.2565, 0.671], ["O", "4c", 0.1601, 0.0028, 0.713], ["O", "4c", 0.166, 0.6908, 0.4678], ["O", "4c", 0.1658, 0.6924, 0.9667], ["O", "4c", 0.1731, 0.3122, 0.9665], ["O", "4c", 0.1752, 0.3126, 0.4718]], "relaxed_in": "r²SCAN+U (U = 1.7 eV on Mn and 2.5 eV on Fe)", "starting_structure": "a calculated one from the Alexandria database"}, "ground_state": {"method": "r²SCAN+U", "program": "dft", "energy_above_hull_meV_per_atom": 12, "magnetic_order": "ferrimagnetic"}, "notes_on_the_results": {"notes": ["Electrons, whose edge lies at the zone-boundary point k = (0.5, 0.5, −0.5): 2.76 mₑ along c, 3.21 along b and 10000 normal to the bc plane, with a harmonic mean of 4.45. Their density-of-states mass, that of one band with both spins which would hold as many carriers as all their valleys do, is 3.24 mₑ. At the edge's own wavevector, the next band of its spin lies 0.64 eV higher. Among the states within 0.1 eV of the edge, that vertical distance falls to about 0.52 eV. The other spin's edge lies about 2.29 eV higher.", "Holes, whose edge lies at Γ: 14.1 mₑ along c, 24.6 along b and 700 normal to the bc plane, with a harmonic mean of 26.5. Their density-of-states mass, that of one band with both spins which would hold as many carriers as all their valleys do, is 8.89 mₑ. At the edge's own wavevector, the next band of its spin lies 0.25 eV lower. Among the states within 0.1 eV of the edge, that vertical distance falls to about 0.05 eV. The other spin's edge lies about 0.88 eV lower.", "The gap of these bands, 1.00 eV, is well under HSE06's, 2.15, but HSE06 can overstate the gaps of such compounds, so either may be the nearer.", "The remaining notes are on the crystal's structure and ground state.", "The crystal's relaxation began in space group C2/m with 30 atoms in the primitive cell, and didn't keep that symmetry."], "on_the_method": {"known_error": "We have no test on magnets or on bands as narrow as its electrons' and holes', whose masses depend strongly on the functional and the U, and whose real carriers often hop as small polarons."}}, "run_times": {"this_property": ["r²SCAN+U single point with band energies, 5 runs (30 atoms, 120 k-points, spin-polarised): from 50 s (bands at 1 k-point) to 4.5 min (bands at 320 k-points) on 16 vCPUs (AMD EPYC), summing to 13 min.", "BoltzTraP2, band interpolation and Boltzmann transport (30 atoms, 4 bands, 220 irreducible k-points): 2 s on 4 vCPUs (Intel Xeon).", "Together these used 3.6 vCPU-hours."]}}